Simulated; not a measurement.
{"formula": "Rb6HgS4", "space_group": "P6_3mc", "property": "piezoelectric response", "method": {"name": "r²SCAN+rVV10, from the Berry phases and stresses of strained cells, the Born charges and the vibrations at Γ, at 0 K, with the response to a field in r²SCAN", "program": "dft", "known_error": "In our tests of r²SCAN on three crystals like wurtzite, d₃₃ was 2 to 20% from the measured one, and a soft crystal's coefficients, or those whose electrons' and atoms' parts largely cancel, can be much further off."}, "notes": ["The coefficients are the independent ones of one domain, in Voigt's notation, with x along a and y in the plane of a and b. e is for a held strain, and d for a free crystal. Both change sign in the inverted crystal.", "The values leave out spin–orbit coupling.", "The remaining notes are on the crystal's structure and ground state.", "The gap in r²SCAN+rVV10 is typically 20 to 30% too narrow, by our tests."], "values": {"largest_longitudinal_e_C_per_m2": 0.39, "largest_longitudinal_d_pC_per_N": 29.3, "largest_shear_d_pC_per_N": 31.7, "size_of_hydrostatic_d_pC_per_N": 7.5, "largest_longitudinal_g_mV_m_per_N": 352, "largest_thickness_coupling_k2_percent": 7.8, "largest_shear_thickness_coupling_k2_percent": 9.8, "largest_clamped_film_e31f_C_per_m2": 0.4, "largest_harvesting_figure_GPa": 2.2, "e_C_per_m2": {"e15": 0.04, "e31": 0.15, "e33": -0.39}, "d_pC_per_N": {"d15": 4.0, "d31": 10.9, "d33": -29.3}, "elastic_constants_GPa": {"C11": 40.6, "C12": 18.9, "C13": 17.0, "C33": 26.0, "C44": 10.7}}, "structure": {"cell": {"a": 10.343, "c": 7.876}, "sites": [["Rb", "6c", 0.1488, 0.8512, 0], ["Rb", "6c", 0.4732, 0.5268, 0.3212], ["Hg", "2b", "1/3", "2/3", 0.6987], ["S", "2b", "1/3", "2/3", 0.0344], ["S", "6c", 0.1937, 0.8063, 0.5999]], "relaxed_in": "r²SCAN+rVV10", "starting_structure": "a calculated one from the Materials Project"}, "ground_state": {"method": "r²SCAN+rVV10", "program": "dft", "energy_above_hull_meV_per_atom": 0, "magnetic_order": "none"}, "notes_on_the_results": {"notes": ["The longitudinal e is largest in size along c, at −0.39 C/m². Of that, −0.12 comes from the electrons with the atoms held, and −0.27 from the atoms' shifts, to which the vibration at 151 cm⁻¹ (84% S and 14% Rb, by kinetic energy) gives −0.36.", "A plate's most nearly longitudinal thickness vibration has a coupling k² of up to 7.8%, with the plate's normal along c. Along it, the static permittivity with the cell held is 7.7, and the stiffness against stretching is 26 GPa. A shear thickness vibration's k² is up to 9.8%, with the normal along any direction 32° from c. Its motion is along (x, y, z) = (0.75, 0.00, −0.66) if the normal lies between x and z, with an e of 0.24 C/m² in size and a stiffness at zero field of 7.8 GPa. The static permittivity along that normal is 7.6.", "In a film that its substrate holds in the plane, the transverse coefficient e₃₁,f, which is the charge on its faces for a stretch in the plane, is up to 0.40 C/m² in size, with the film's normal along c. With that normal, e₃₁,f is +0.40 C/m² for any stretch in the plane. Of the +0.40, +0.13 comes from the electrons with the atoms held, and +0.27 from the atoms' shifts, to which the vibration at 151 cm⁻¹ (84% S and 14% Rb, by kinetic energy) gives +0.37. The harvesting figure e₃₁,f²/ε is up to 2.2 GPa, with the normal along c, where the film's relative permittivity is 8.4.", "In size, the largest longitudinal d is 29.3 pC/N, along c. The largest voltage coefficient g of a plate with electrodes on its faces, which is d over the free crystal's permittivity, both along its normal, is 352 mV m/N, along c. The largest shear coefficient of any cut is 31.7 pC/N in size, with the field along any direction 34° from c, and the shear in a plane that contains the field. The hydrostatic coefficient, which is the polarisation that an equal pressure on all sides gives, is 7.5 pC/N in size. For a field along the polar axis, in whichever sense gives the larger result, the least of the three principal strain coefficients is −10.9 pC/N."]}, "run_times": {"this_property": ["r²SCAN+rVV10 finite-difference Γ-point phonons with their ground state (22 atoms, 36 k-points): 2.7 min on 16 vCPUs (AMD EPYC).", "r²SCAN DFPT permittivity and Born charges with their ground state (22 atoms, 36 k-points, further k-points of its own for the field's response): 36 s on 16 vCPUs (AMD EPYC).", "r²SCAN+rVV10 single point with Berry-phase polarisation, 5 runs (22 atoms, 80 k-points): 15 to 26 s each on 16 vCPUs (AMD EPYC), summing to 1.7 min.", "Together these used 79 vCPU-minutes."]}}